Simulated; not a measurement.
{"material": "amorphous SiO₂/largely crystalline HfO₂ with an oxide layer of 50% La and 50% W, at 10.9×10¹⁴ cations/cm²", "family": "thinner and thicker dipole layers between amorphous silica and largely crystalline hafnia", "design": {"dopant": "W", "codopant": "La", "share": 50, "cations": 12}, "added_cations_1e14_per_cm2": {"La": 5.44, "W": 5.44}, "method": "Learned potentials made this structure. NEP89 quenched the two films, and PET-MAD relaxed them, and then, with every mass set to 25 u, melted the middle of the stack at 5000 K, held it at 3200 K for 4.5 ps, cooled it to 1400 K in 9 ps and then to 100 K, and relaxed it. r²SCAN at 500 eV (PAW, Γ point, dipole correction) then relaxed it for up to 12 steps, towards 0.12 eV/Å. Atoms tagged 0 stayed where the potentials put them, and those tagged 2 moved as one body. The undoped stacks' and crystalline oxides' values were calculated beforehand in the DFT code, with the same PAW files. A threshold shift is the vacuum step of a blank, which is the same stack with a layer of HfO₂, less this stack's. The blank's layer has as many cations as this one. What HSE06 adds to the blank is taken from a blank with eight. No cell was tested for whether bonds still join the silica to the hafnia.", "check_against_measurements": "At this dose the method failed its check. With La, Al and Y, mean shifts from the blank were 0.37 V off, where predicting no shift gives 0.29, though the three came out in the measured order. From the stack with no layer, which wasn't the check's zero, they were 0.20 V off. The measured values were interpolated or scaled from other doses, and the other elements and quantities are unchecked at this one. Measured with La alone, in other stacks: −55 mV for each 10¹⁴/cm² (Suarez-Segovia et al., IEEE Electron Device Letters), and −0.35 V from a cap of unknown dose (Sato et al., VLSI Symposium 2008). No measured shift was compared for W.", "limits": "There is no silicon channel, gate metal or fixed charge, and the layer was put at the interface by hand. The potentials have no explicit long-range electrostatics. PET-MAD's energies favour large dipoles more than r²SCAN's do, so it probably exaggerates differences between layers. The slab's free faces can set its gap. The melt's height is fixed by an assumed volume for each oxide, which the added thickness mostly repeats.", "note": "This is one small glass. Its step scatters from glass to glass by 0.6 to 1.2 V, depending on the layer, so only the mean of many is a prediction. A state's shares are as the DFT code divides it among the atoms, and another division would give other shares.", "zero_of_the_shifts": "The blank only adds HfO₂ to HfO₂, which should shift nothing, yet its vacuum step lies 0.41 ± 0.05 V from that of the stack with no layer, for an unknown cause. So the zero of these shifts is unsure by about that much, and those from the blank were mostly more negative than the measured ones.", "threshold_shift_of_all_cells_V": {"mean": -0.725, "standard_error": 0.071, "cells": 125, "mean_from_the_stack_with_no_layer": -0.318}, "r2SCAN": {"vacuum_step_hafnia_less_silica_eV": -0.331, "slab_gap_eV": 3.207, "highest_filled_state_shares": {"O": 0.95, "Si": 0.0, "Hf": 0.05, "W": 0.0, "La": 0.0}, "lowest_empty_state_shares": {"O": 0.39, "Si": 0.0, "Hf": 0.03, "W": 0.55, "La": 0.02}, "threshold_shift_V": -1.592, "largest_force_left_eV_per_angstrom": 0.1, "dopants": {"La": {"effective_coordination_number": 5.82, "oxygen_bond_angstrom": 2.444, "share_of_its_oxygens_on_Si": 0.27, "share_of_its_oxygens_on_Hf": 0.39}, "W": {"effective_coordination_number": 4.42, "oxygen_bond_angstrom": 1.837, "share_of_its_oxygens_on_Si": 0.08, "share_of_its_oxygens_on_Hf": 0.42}}, "Si_O_Si_bridges": 43, "oxygens_on_one_Si": 10, "O_O_bonds": 0}, "structure_from_the_learned_potentials": {"cell_angstrom": [10.5, 10.5, 32.0], "elements": "O O O O O O Si O Si Si Si O O O O O Si Si Si O O O O O O Si Si Si O O O Si O O O O Si O O O O Si O O O O Si Si O O Si Si O O Si O O O O O Si Si Si Si O O O Si O O O Si O O Hf O O Hf Hf Hf O O O Hf O O O O Hf O O O Hf O O Hf O O O O Hf O Hf O O Hf O O O O O O Hf Hf Hf O Hf Hf O O O Hf Hf O Hf O O O Hf O Hf O O O O O O O O Hf Hf O O Hf O O O W O O O La O O La O W La La W W O O O O W O O O W O O O La O La O O O O O O O", "tags": "010001100100101110101101100111011110100001101111011100001100000110101010222211121121122122122121222111221222211122111111122211121211212121222211111111111111111111111111111111111111111", "positions_angstrom": [[2.609, 7.785, 8.254], [5.825, 5.241, 13.876], [5.663, 5.964, 8.471], [4.306, 8.141, 6.306], [8.296, 1.01, 6.142], [5.027, 9.255, 12.336], [6.524, 9.642, 12.768], [8.242, 5.737, 7.466], [5.286, 4.387, 8.404], [10.231, 2.571, 11.463], [10.488, 8.053, 6.42], [6.395, 3.799, 7.395], [2.848, 7.53, 12.725], [2.153, 3.563, 5.686], [5.114, 3.68, 9.846], [1.402, 10.106, 9.703], [2.297, 3.702, 12.606], [8.825, 5.439, 5.979], [1.28, 7.232, 9.034], [3.838, 4.085, 7.742], [4.507, 1.164, 10.043], [3.582, 2.939, 11.891], [0.274, 1.742, 5.975], [6.94, 0.706, 12.503], [3.232, 1.376, 14.89], [6.728, 1.001, 6.472], [0.624, 3.317, 6.22], [6.241, 3.984, 14.742], [7.669, 7.271, 9.702], [10.124, 1.145, 10.752], [6.477, 1.127, 8.1], [5.663, 0.29, 9.204], [1.02, 2.718, 12.45], [6.754, 9.934, 10.03], [2.126, 4.783, 21.122], [6.797, 8.0, 7.49], [1.129, 4.028, 9.252], [1.538, 8.068, 5.902], [9.853, 0.628, 8.17], [2.889, 5.972, 6.23], [6.051, 10.086, 6.048], [1.533, 6.768, 12.159], [2.431, 3.08, 9.649], [4.785, 4.361, 5.326], [0.169, 7.108, 12.907], [1.379, 5.616, 9.122], [3.421, 2.923, 15.288], [10.372, 0.029, 9.599], [9.567, 6.902, 5.682], [10.44, 3.718, 10.319], [8.0, 1.676, 13.302], [7.876, 8.776, 10.333], [9.976, 4.324, 5.65], [4.895, 9.647, 8.37], [7.15, 6.618, 8.283], [6.222, 2.207, 5.488], [7.699, 8.692, 11.961], [1.405, 7.562, 10.64], [7.487, 4.775, 5.216], [0.604, 3.731, 7.774], [3.409, 4.463, 6.208], [5.507, 8.925, 7.052], [6.265, 3.812, 5.775], [3.887, 2.711, 10.314], [4.977, 3.259, 15.479], [0.049, 7.833, 8.071], [8.875, 2.666, 12.342], [2.859, 7.511, 6.67], [9.34, 9.315, 9.999], [9.984, 9.557, 6.07], [6.797, 9.068, 14.255], [9.77, 0.587, 6.563], [8.922, 3.6, 24.77], [1.929, 8.851, 24.776], [7.172, 10.265, 25.255], [3.672, 1.205, 26.784], [8.913, 10.07, 21.488], [0.19, 0.795, 21.496], [1.737, 3.634, 22.697], [5.424, 2.352, 26.358], [0.611, 9.218, 15.495], [3.694, 4.531, 23.147], [3.677, 8.896, 26.735], [9.473, 3.072, 19.211], [1.935, 5.166, 12.0], [1.925, 6.129, 24.967], [7.175, 6.456, 26.779], [0.115, 4.781, 23.152], [7.173, 5.015, 25.253], [1.924, 3.602, 24.772], [7.302, 2.326, 22.842], [5.427, 3.598, 24.771], [3.673, 10.264, 25.258], [5.391, 7.226, 21.226], [8.923, 8.849, 24.773], [3.774, 6.016, 21.62], [0.175, 6.456, 26.781], [5.422, 0.878, 24.969], [7.174, 1.206, 26.779], [9.234, 4.579, 20.788], [3.561, 0.644, 21.093], [7.232, 4.818, 23.03], [8.923, 2.353, 26.354], [3.675, 3.647, 26.729], [3.719, 7.381, 23.148], [1.926, 7.6, 26.359], [1.924, 0.879, 24.968], [0.173, 1.207, 26.782], [3.676, 6.454, 26.78], [3.709, 9.969, 22.994], [7.023, 8.138, 18.952], [5.237, 9.799, 20.827], [0.174, 10.266, 25.257], [3.674, 5.015, 25.253], [8.936, 3.587, 22.58], [6.802, 10.152, 23.065], [5.62, 3.52, 22.674], [1.69, 5.181, 16.952], [7.528, 7.729, 22.819], [4.243, 8.354, 18.702], [1.692, 10.312, 13.384], [5.425, 7.601, 26.355], [1.924, 2.352, 26.357], [0.173, 8.897, 26.732], [5.395, 8.625, 22.67], [1.793, 10.002, 21.127], [2.276, 1.931, 21.844], [8.924, 0.876, 24.967], [2.014, 8.617, 22.648], [5.422, 8.85, 24.77], [7.081, 0.834, 21.479], [5.186, 1.816, 21.612], [5.425, 6.127, 24.964], [7.265, 4.455, 15.952], [7.171, 8.898, 26.729], [0.935, 6.913, 16.238], [7.174, 3.649, 26.731], [5.32, 5.678, 18.594], [0.171, 3.648, 26.728], [0.174, 5.016, 25.254], [8.924, 7.601, 26.358], [8.925, 6.128, 24.967], [0.193, 9.915, 23.127], [1.872, 1.957, 18.217], [8.554, 6.807, 15.622], [2.705, 3.871, 14.162], [5.309, 4.655, 21.095], [5.883, 9.449, 18.923], [9.588, 6.711, 17.992], [0.775, 8.758, 18.52], [2.486, 6.163, 18.47], [4.814, 7.33, 14.255], [2.351, 7.394, 21.058], [7.077, 2.692, 14.185], [7.166, 6.027, 20.389], [9.116, 7.599, 20.848], [2.119, 10.301, 15.144], [7.716, 0.696, 16.466], [0.574, 6.277, 20.224], [10.417, 8.187, 17.15], [8.681, 5.358, 16.692], [0.812, 3.881, 18.482], [8.966, 9.234, 16.783], [3.468, 5.888, 16.176], [0.034, 2.293, 22.787], [4.294, 6.754, 17.7], [1.582, 0.7, 16.74], [5.452, 7.394, 16.502], [8.246, 4.697, 18.383], [9.145, 8.445, 22.462], [0.192, 7.484, 22.765], [5.759, 10.08, 17.273], [8.806, 2.094, 17.693], [2.823, 9.591, 11.44], [3.368, 9.119, 15.382], [9.249, 8.527, 14.033], [2.62, 3.274, 16.674], [3.385, 1.253, 19.195], [8.778, 2.048, 20.874], [10.162, 4.57, 16.181], [6.938, 0.402, 19.419], [0.449, 1.549, 19.573], [8.822, 0.699, 14.289]]}, "structure_after_r2SCAN": {"cell_angstrom": [10.5, 10.5, 32.0], "elements": "O O O O O O Si O Si Si Si O O O O O Si Si Si O O O O O O Si Si Si O O O Si O O O O Si O O O O Si O O O O Si Si O O Si Si O O Si O O O O O Si Si Si Si O O O Si O O O Si O O Hf O O Hf Hf Hf O O O Hf O O O O Hf O O O Hf O O Hf O O O O Hf O Hf O O Hf O O O O O O Hf Hf Hf O Hf Hf O O O Hf Hf O Hf O O O Hf O Hf O O O O O O O O Hf Hf O O Hf O O O W O O O La O O La O W La La W W O O O O W O O O W O O O La O La O O O O O O O", "tags": "010001100100101110101101100111011110100001101111011100001100000110101010222211121121122122122121222111221222211122111111122211121211212121222211111111111111111111111111111111111111111", "positions_angstrom": [[2.609, 7.785, 8.254], [5.916, 5.325, 13.817], [5.663, 5.964, 8.471], [4.306, 8.141, 6.306], [8.296, 1.01, 6.142], [5.027, 9.219, 12.222], [6.498, 9.62, 12.713], [8.242, 5.737, 7.466], [5.286, 4.387, 8.404], [10.263, 2.559, 11.449], [10.488, 8.053, 6.42], [6.395, 3.799, 7.395], [2.779, 7.572, 12.727], [2.153, 3.563, 5.686], [5.114, 3.695, 9.85], [1.438, 10.017, 9.575], [2.28, 3.759, 12.617], [8.825, 5.439, 5.979], [1.279, 7.242, 9.036], [3.838, 4.085, 7.742], [4.513, 1.183, 10.034], [3.549, 2.982, 11.882], [0.274, 1.742, 5.975], [6.87, 0.697, 12.455], [3.337, 1.504, 14.858], [6.728, 1.001, 6.472], [0.624, 3.317, 6.22], [6.338, 4.065, 14.674], [7.694, 7.277, 9.686], [10.338, 1.122, 10.751], [6.477, 1.127, 8.1], [5.666, 0.29, 9.205], [0.979, 2.799, 12.507], [6.779, 9.933, 9.99], [2.367, 4.918, 21.071], [6.797, 8.0, 7.49], [1.133, 4.037, 9.249], [1.538, 8.068, 5.902], [9.853, 0.628, 8.17], [2.889, 5.972, 6.23], [6.051, 10.086, 6.048], [1.474, 6.795, 12.164], [2.434, 3.082, 9.632], [4.785, 4.361, 5.326], [0.098, 7.123, 12.888], [1.392, 5.622, 9.106], [3.516, 3.045, 15.261], [10.431, 0.01, 9.569], [9.567, 6.902, 5.682], [10.442, 3.71, 10.305], [7.95, 1.664, 13.224], [7.901, 8.784, 10.315], [9.976, 4.324, 5.65], [4.895, 9.647, 8.37], [7.15, 6.618, 8.283], [6.222, 2.207, 5.488], [7.711, 8.707, 11.933], [1.361, 7.559, 10.636], [7.487, 4.775, 5.216], [0.604, 3.731, 7.774], [3.409, 4.463, 6.208], [5.507, 8.925, 7.052], [6.265, 3.812, 5.775], [3.883, 2.729, 10.319], [5.069, 3.403, 15.455], [0.049, 7.833, 8.071], [8.838, 2.584, 12.206], [2.859, 7.511, 6.67], [9.363, 9.34, 10.0], [9.984, 9.557, 6.07], [6.755, 9.044, 14.194], [9.77, 0.587, 6.563], [9.149, 3.753, 24.719], [2.156, 9.004, 24.726], [7.4, 10.417, 25.205], [3.9, 1.358, 26.734], [9.142, 10.249, 21.447], [0.423, 0.947, 21.44], [1.963, 3.786, 22.652], [5.651, 2.505, 26.307], [0.649, 9.394, 15.405], [3.921, 4.684, 23.101], [3.905, 9.049, 26.685], [9.662, 3.238, 19.176], [1.903, 5.204, 11.979], [2.153, 6.282, 24.917], [7.402, 6.608, 26.729], [0.339, 4.93, 23.09], [7.401, 5.167, 25.203], [2.152, 3.754, 24.722], [7.524, 2.465, 22.805], [5.655, 3.751, 24.72], [3.901, 10.417, 25.208], [5.584, 7.404, 21.169], [9.151, 9.002, 24.723], [3.993, 6.172, 21.581], [0.403, 6.608, 26.731], [5.65, 1.03, 24.919], [7.402, 1.359, 26.729], [9.436, 4.748, 20.726], [3.776, 0.808, 21.037], [7.458, 4.964, 22.971], [9.151, 2.505, 26.304], [3.903, 3.8, 26.679], [3.945, 7.532, 23.114], [2.154, 7.753, 26.309], [2.152, 1.032, 24.918], [0.401, 1.36, 26.732], [3.904, 6.606, 26.73], [3.935, 10.125, 22.936], [7.212, 8.251, 18.895], [5.458, 9.965, 20.771], [0.402, 10.419, 25.207], [3.902, 5.167, 25.203], [9.151, 3.742, 22.532], [7.041, 10.299, 23.005], [5.841, 3.666, 22.632], [1.787, 5.341, 16.891], [7.743, 7.862, 22.75], [4.413, 8.499, 18.678], [1.835, 10.462, 13.326], [5.652, 7.754, 26.305], [2.152, 2.505, 26.307], [0.401, 9.05, 26.682], [5.62, 8.782, 22.628], [2.02, 10.156, 21.077], [2.502, 2.082, 21.804], [9.152, 1.029, 24.917], [2.233, 8.773, 22.605], [5.65, 9.002, 24.72], [7.292, 0.996, 21.422], [5.41, 1.978, 21.551], [5.652, 6.279, 24.914], [7.448, 4.478, 15.829], [7.399, 9.05, 26.679], [1.093, 7.095, 16.105], [7.402, 3.801, 26.681], [5.416, 5.826, 18.578], [0.399, 3.801, 26.678], [0.402, 5.169, 25.204], [9.152, 7.754, 26.308], [9.153, 6.281, 24.917], [0.428, 10.084, 23.076], [2.047, 2.108, 18.171], [8.622, 6.922, 15.685], [2.756, 3.983, 14.145], [5.542, 4.814, 21.067], [6.077, 9.566, 18.892], [9.865, 6.745, 17.945], [0.94, 8.905, 18.427], [2.596, 6.35, 18.395], [4.779, 7.342, 14.249], [2.551, 7.54, 21.042], [7.073, 2.74, 14.067], [7.379, 6.196, 20.392], [9.362, 7.792, 20.797], [2.188, 10.432, 15.109], [7.872, 0.859, 16.515], [0.781, 6.4, 20.187], [10.552, 8.289, 17.096], [8.798, 5.421, 16.653], [0.971, 4.059, 18.454], [9.086, 9.332, 16.773], [3.575, 6.011, 16.131], [0.251, 2.453, 22.707], [4.407, 6.907, 17.677], [1.704, 0.831, 16.721], [5.556, 7.504, 16.446], [8.326, 4.858, 18.344], [9.355, 8.621, 22.419], [0.38, 7.659, 22.779], [5.935, 10.196, 17.239], [8.999, 2.333, 17.61], [2.83, 9.58, 11.412], [3.415, 9.232, 15.376], [9.219, 8.586, 14.045], [2.74, 3.424, 16.65], [3.559, 1.404, 19.14], [8.95, 2.217, 20.81], [10.31, 4.7, 16.099], [7.189, 0.506, 19.336], [0.623, 1.723, 19.525], [8.783, 0.708, 14.22]]}, "run_times": ["melt and quench of 2 cells with the learned potential PET-MAD, 64 runs (183 atoms): 2,870 to 6,989 s each on 4 vCPUs (AMD EPYC, Intel Xeon).", "r²SCAN relaxation, 127 runs (183 atoms): 169 to 1,057 s each on 16 vCPUs (AMD EPYC, Intel Xeon).", "HSE06 single point, 3 runs (183 atoms): 567 to 1,254 s each on 16 vCPUs (AMD EPYC, Intel Xeon)."]}